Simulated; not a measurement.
{"material": "amorphous Si₇₄C₂₀N₆ at 2.515 g/cm³", "nominal_atomic_percent": {"C": 20.0, "N": 6.0, "Si": 74.0}, "how_its_cells_were_made": "Learned potentials (NEPs) cooled 6 melts of about 100 atoms (starting temperature 3000 to 3400 K) at 7 to 470 K/ps, at the stated density. Of several coolings of each, the amorphous one of lowest energy was annealed by the learned potential PET-MAD. The amorphous ones were 6 from the NEP fitted to PBEsol. VASP, in r²SCAN+rVV10 without spin, then relaxed each glass's atoms at 0 K. Springs hindered gas molecules from forming while it was hot. The density is an input. So fast a quench leaves far more dangling bonds than a real film has, and the composition may really crystallise or unmix.", "cell": "Number 3 of 6. One cell's values scatter about the glass's.", "atoms_in_the_cell": {"C": 20, "N": 6, "Si": 74}, "structure": {"method": "A learned potential's quench, last relaxed in r²SCAN+rVV10 by our DFT code.", "cubic_cell_side_angstrom": 11.663, "positions_angstrom": {"C": [[11.53, 8.03, 6.08], [9.14, 7.61, 1.6], [9.62, 7.42, 10.12], [0.2, 8.1, 0.72], [6.89, 6.36, 0.12], [11.28, 6.38, 3.25], [7.1, 0.43, 0.14], [1.85, 10.24, 5.07], [2.04, 8.29, 2.94], [2.22, 5.69, 1.37], [7.17, 9.04, 11.2], [8.83, 7.74, 4.77], [9.64, 10.45, 0.79], [4.6, 8.89, 4.26], [6.51, 6.91, 3.08], [5.28, 4.47, 1.67], [1.11, 6.36, 10.16], [3.07, 7.47, 6.03], [7.21, 9.62, 2.54], [9.75, 1.18, 7.41]], "N": [[8.49, 4.9, 2.23], [10.69, 5.54, 0.43], [3.58, 10.73, 2.5], [10.87, 9.3, 3.43], [4.74, 8.44, 1.28], [3.94, 6.06, 3.69]], "Si": [[8.39, 6.25, 5.97], [1.99, 1.84, 2.73], [11.19, 6.88, 11.07], [6.74, 4.52, 5.54], [5.27, 1.12, 0.17], [3.22, 7.56, 4.16], [10.79, 11.61, 6.37], [1.05, 6.97, 2.05], [10.17, 3.04, 7.52], [0.08, 4.74, 4.13], [10.5, 10.84, 10.72], [0.78, 3.42, 7.88], [8.45, 1.72, 0.85], [9.62, 0.91, 9.35], [1.17, 5.64, 8.43], [11.42, 3.95, 0.19], [3.21, 9.2, 1.65], [10.15, 4.67, 5.83], [9.28, 6.39, 8.46], [2.59, 11.47, 8.22], [1.42, 0.19, 6.09], [5.34, 3.51, 0.09], [9.84, 10.87, 4.22], [8.03, 7.92, 3.07], [6.08, 1.07, 3.73], [3.78, 5.31, 2.16], [0.74, 0.02, 2.06], [4.48, 0.65, 5.31], [9.68, 9.13, 9.29], [11.18, 6.42, 7.09], [1.38, 9.48, 8.37], [10.66, 7.77, 4.44], [8.38, 9.45, 5.69], [3.61, 10.46, 4.27], [1.86, 5.06, 11.35], [2.52, 1.94, 5.02], [7.69, 10.32, 0.8], [1.63, 9.13, 0.02], [7.7, 2.6, 4.62], [5.68, 7.91, 11.53], [4.81, 5.46, 8.6], [8.3, 7.55, 11.53], [6.74, 5.01, 10.5], [6.31, 1.41, 8.06], [7.41, 0.37, 9.88], [6.44, 3.8, 7.76], [1.69, 8.71, 6.25], [2.29, 2.54, 9.4], [8.53, 4.22, 8.99], [1.87, 4.07, 5.79], [4.95, 8.0, 5.9], [6.79, 5.55, 1.82], [5.67, 8.56, 2.76], [3.7, 4.15, 10.19], [4.78, 11.4, 7.43], [7.4, 9.72, 9.43], [11.52, 3.12, 2.42], [5.6, 9.19, 7.91], [1.05, 11.32, 11.42], [8.07, 0.98, 6.42], [5.55, 6.15, 4.48], [8.87, 3.22, 2.63], [10.02, 0.26, 1.96], [4.52, 7.69, 9.47], [2.99, 5.84, 6.97], [0.98, 9.79, 3.46], [9.88, 5.96, 1.92], [10.42, 8.93, 1.57], [2.2, 7.89, 9.85], [7.32, 10.71, 4.05], [9.63, 2.8, 10.69], [2.97, 0.62, 10.45], [10.87, 9.43, 7.29], [4.15, 0.71, 2.17]]}}, "density": {"method": "It's an input.", "g_per_cm3": 2.51}, "pressure": {"method": "The static pressure at that density, in r²SCAN+rVV10 by our DFT code.", "known_error": "It was within 1.5 GPa of VASP's in 19 films. It depends on the quench, and isn't a prediction of a deposited film's stress.", "gpa": -2.5}, "thermal_conductivity": {"method": "Calculated by the harmonic theory of Allen and Feldman, in r²SCAN+rVV10 without spin, by our plane-wave PAW DFT code. That relaxed the cell's atoms again at its volume, to 0.003 eV/Å, and found its force constants by perturbation theory, at 500 eV and the k-point (¼, ¼, ¼). They were interpolated to 4×4×4 wavevectors. The long-ranged forces of the Born charges are left out in this cell, where the filled and empty levels at that k-point, which may be a defect's, lie within 0.5 eV, and the levels there are smeared by 0.05 eV. A mode's diffusivity sums its couplings to the others by the heat flux, and we gave that sum's delta function a Gaussian's standard deviation of 1.3 meV, which is four spacings of the lower half of the modes. The modes have Bose–Einstein statistics, and the structure is frozen at every temperature. Anharmonicity, the long free paths of sound waves, any electrons' heat and a film's interfaces are left out.", "known_error": "It failed its check, and can read far too low. For 17 films of silicon nitride, silicon and carbon at room temperature, it gave a median 0.7 of the measured value, and 0.4 to 1.0 for eight in ten. It told them apart no better than one constant does. Hydrogenated silicon came out at a third of the measured value, and a bulk diamond-like carbon at under a tenth. Three carbon films read 0.8 to 1.5 at room temperature, and 0.4 to 0.9 at 100 K.", "cautions": ["Some of these results are doubtful; see the notes after them."], "at_300_k_w_per_m_k": 0.756, "along_x_y_and_z_at_300_k_w_per_m_k": [0.788, 0.692, 0.787], "by_temperature_w_per_m_k": {"100 K": 0.388, "150 K": 0.55, "200 K": 0.651, "250 K": 0.714, "300 K": 0.756, "400 K": 0.803, "500 K": 0.828, "600 K": 0.842}, "notes_on_the_results": {"cautions": ["In this cell, halving or doubling the Gaussian changes the value at 100 K by 14%."]}}, "run_times": ["r²SCAN+rVV10 relaxation, perturbation theory and Allen–Feldman sums in our DFT code (100 atoms): 642 s on 16 vCPUs (AMD EPYC)."]}